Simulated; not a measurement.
{"molecule": "InH3(py)", "what": "The cross section and rate for the ionisation of trihydrido(pyridine)indium by electrons, with its polarisability, in the gas", "formula": "C5H8InN", "ligands": {"py": "pyridine"}, "about": "Each species is calculated as one molecule in vacuum, in its lowest form found. Molecules are chosen to fill series, and some have never been made.", "series": ["The ions of MH3(py), in the gas", "The ions of In(py)X3, in the gas", "The ions of InH3L (L neutral), in the gas"], "method": {"structure": "The lowest form found of the neutral, a singlet, from starts that the learned potential OrbMol-v2 proposed. It was relaxed in ωB97X-D3(BJ), in PySCF.", "cross_section": "The binary-encounter-Bethe (BEB) model of Kim and Rudd (Phys. Rev. A 50, 3954), a formula with no fitted constant, on the binding and kinetic energies of Hartree–Fock orbitals from PySCF 2.15.1. Those are in def2-TZVP. The level with the largest share (99%) of the orbital that ωB97X-D3(BJ)'s ion lacks is moved to ωB97M-V's vertical ionisation energy, as is any that lies above that, and the others keep Hartree–Fock's energies, which are often too deep. The rates depend strongly on those levels, so they're rougher than the peak. It's the total over all the ions that a collision gives, but leaves out excitation followed by autoionisation. Orbitals of like energies are listed together. Atoms beyond Ne have that basis uncontracted, and SBKJC core potentials, after Huo and Kim (Chem. Phys. Lett. 319, 576). Ionisation from those cores is left out.", "on_G₀W₀'s_levels": "The same sum, on ωB97X-D3(BJ)'s orbitals in that basis, with their binding energies from PySCF's G₀W₀ (density-fitted, by analytic continuation), and with no level moved. Each estimates a band of the photoelectron spectrum, without spin–orbit coupling, though beyond about 20 eV a real band often breaks up into satellites. Levels that DFT puts deeper than 40 eV only keep DFT's energies, and are marked so. A level's make-up is Löwdin's, in the free atoms' orbitals.", "dipole_and_polarisability": "ωB97M-V without its VV10 term, in PySCF, with all electrons in x2c-TZVPPall and diffuse functions. The polarisability is the electronic part alone, from the dipole in small static fields."}, "checks_against_measurements": ["On 13 measured peak cross sections of main-group molecules (etchants, CO2 and halides of Si, Ga, Ge and Sn), BEB on Hartree–Fock's levels is off by a mean of 1.54 Å² (20.6%), and it misses the limits that were set beforehand (20% in values, 50% in their differences, and 85% of those with the right sign). Its mean signed error is -9.8%, and its largest is 3.71 Å². Its differences between related molecules are 38% off, and 10 of the 11 that are clearly not zero have the right sign. On those 13, BEB on G₀W₀'s levels is off by 22.7%, and misses the limits too. On 7 more (alcohols, oxides of nitrogen and C2H2), which are too few to judge, the two are off by 12.5% and 20.6%, or 16.1% and 19.5% with a rough value for SiMe4.", "The rates, and the cross sections away from the peak, aren't checked.", "On 240 measured photoelectron bands up to 20 eV, of 50 small closed-shell molecules with no metal (matched in order), G₀W₀ is off by a mean of 0.24 eV (1.6%) and at most 1.0 eV, which passes the limit of 3% that was set beforehand. On 58 measured first bands of closed shells, many with heavy atoms, G₀W₀ is off by a mean of 0.15 eV (1.3%) and at most 0.5 eV, which passes the limit of 3% that was set beforehand. Radicals' aren't checked.", "On 16 measured polarisabilities (of hydrides, halides, three metallocenes and OsO4), ωB97M-V is off by a mean of 0.31 Å³ (3.6%), which passes the limit of 6% that was set beforehand, as do its trends. It had no case like this one, so this counts as unchecked."], "vertical_ionisation_energy_eV": {"ωB97M-V": 9.3, "PBE0-D3(BJ)": 9.02, "r²SCAN-D4": 8.9, "B2GP-PLYP-D3(BJ)": 9.14, "CCSD(T)": 9.28}, "Hartree–Fock_orbitals_[binding_eV,kinetic_eV,electrons]": [[9.9, 19.0, 2, "moved to the ionisation energy"], [10.1, 18.0, 2], [10.4, 28.5, 2], [11.6, 30.9, 2], [12.3, 38.8, 2], [14.5, 27.6, 2], [15.1, 38.4, 2], [16.0, 29.1, 2], [17.1, 34.1, 4], [18.6, 34.8, 2], [19.0, 42.4, 2], [20.6, 27.6, 2], [24.3, 43.1, 4], [26.6, 120.8, 10], [29.1, 44.0, 2], [30.6, 44.5, 2], [35.6, 49.4, 2], [96.0, 89.6, 6], [143.3, 59.7, 2], [307.3, 435.9, 10], [425.0, 601.9, 2]], "BEB_cross_section_Å²": {"10 eV": 0.145, "12 eV": 1.17, "15 eV": 3.1, "20 eV": 6.4, "30 eV": 11.4, "50 eV": 15.8, "70 eV": 16.7, "100 eV": 16.4, "200 eV": 13.2, "500 eV": 7.92, "1000 eV": 4.86}, "its_peak": {"eV": 75, "Å²": 16.8}, "BEB_rate_coefficient_for_Maxwellian_electrons_m³_per_s": {"kT = 2 eV": {"value": 5.6e-16, "with_the_methods'_highest_and_lowest_ionisation_energies": [5.6e-16, 6.4e-16]}, "kT = 3 eV": {"value": 4.1e-15, "with_the_methods'_highest_and_lowest_ionisation_energies": [4.1e-15, 4.5e-15]}, "kT = 5 eV": {"value": 2.4e-14, "with_the_methods'_highest_and_lowest_ionisation_energies": [2.4e-14, 2.6e-14]}, "kT = 10 eV": {"value": 1.2e-13, "with_the_methods'_highest_and_lowest_ionisation_energies": [1.2e-13, 1.2e-13]}}, "on_G₀W₀'s_levels": {"G₀W₀_levels_[binding_eV,kinetic_eV,electrons,make-up]": [[9.5, 19.1, 4, "66% H 1s, 29% In 5p"], [10.5, 30.9, 2, "98% C 2p"], [11.1, 44.6, 2, "42% N 2p, 23% H 1s"], [11.4, 33.6, 2, "68% C 2p, 27% N 2p"], [13.5, 26.4, 2, "36% H 1s, 32% In 5s"], [13.9, 39.0, 2, "61% C 2p, 29% H 1s"], [14.7, 30.5, 2, "63% C 2p, 32% N 2p"], [15.4, 34.2, 2, "40% C 2p, 22% N 2p"], [15.8, 33.7, 2, "71% C 2p, 25% H 1s"], [17.0, 35.7, 2, "42% C 2p, 38% H 1s"], [17.1, 42.8, 2, "75% C 2p"], [18.7, 27.9, 2, "53% C 2p, 24% H 1s"], [21.4, 45.2, 4, "41% C 2p, 29% C 2s"], [23.1, 118.6, 10, "97% In 4d"], [25.1, 45.0, 2, "59% C 2s"], [26.1, 45.6, 2, "55% C 2s, 26% C 2p"], [30.1, 50.0, 2, "37% N 2s, 33% C 2s"], [83.8, 89.9, 6, "100% In 4p", "DFT's"], [127.0, 60.5, 2, "99% In 4s", "DFT's"], [281.2, 435.4, 10, "99% C 1s", "DFT's"], [393.7, 601.3, 2, "100% N 1s", "DFT's"]], "BEB_cross_section_Å²": {"10 eV": 0.19, "12 eV": 1.3, "15 eV": 3.42, "20 eV": 7.27, "30 eV": 12.9, "50 eV": 17.7, "70 eV": 18.7, "100 eV": 18.2, "200 eV": 14.6, "500 eV": 8.72, "1000 eV": 5.35}, "its_peak": {"eV": 74, "Å²": 18.7}, "BEB_rate_coefficient_for_Maxwellian_electrons_m³_per_s": {"kT = 2 eV": 6.2e-16, "kT = 3 eV": 4.6e-15, "kT = 5 eV": 2.7e-14, "kT = 10 eV": 1.3e-13}, "agreement": "Its first level, at 9.44 eV, is 1% above ωB97M-V's vertical ionisation energy without its spin–orbit shift. Its peak is 11% above that on Hartree–Fock's levels, and its rate at kT = 3 eV is 12% above theirs."}, "in_ωB97M-V": {"dipole_moment_D": 6.41, "mean_polarisability_Å³": 15.9}, "atoms_in_ωB97X-D3(BJ)_Å": "In 0.000 0.000 0.000; H -1.198 -0.759 -1.001; H 1.679 -0.266 -0.367; H -0.465 1.424 0.878; C -1.127 -1.502 2.625; C -1.226 -2.382 3.699; C -0.183 -3.283 3.920; C 0.916 -3.267 3.062; C 0.930 -2.351 2.013; N -0.072 -1.492 1.806; H -1.913 -0.773 2.407; H -2.104 -2.357 4.347; H -0.228 -3.990 4.753; H 1.756 -3.952 3.200; H 1.766 -2.289 1.310", "run_times": ["ωB97X-D3(BJ) relaxations of a neutral species, with its vibrations, and its single points in four functionals and with spin–orbit coupling, and its ions at that structure, its Hartree–Fock orbitals and its dipole in small fields, in PySCF (15 atoms): 774 s on 8 vCPUs (AMD EPYC).", "ωB97X-D3(BJ) single points of a neutral and its cation, with the neutral's Hartree–Fock orbitals and G0W0 levels, in PySCF (15 atoms): 93 s on 8 vCPUs (Intel Xeon)."]}